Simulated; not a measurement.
{"formula": "AgIr(SO4)2", "space_group": "C2/m", "property": "point defect", "of": {"defect": "C on O's site", "site": ["O", "8j", 0.0209, 0.2643, 0.2932]}, "method": {"name": "HSE06 supercell at one k-point, with the atoms held where r²SCAN left them after a search in PBEsol, and corrected for its size", "program": "VASP 6.6.1, with our DFT code for the band gap and the permittivities, and pydefect 0.10.1 for the correction"}, "notes": ["VASP then ran HSE06 on four of the defect's structures and on the perfect cell, with the atoms held. Those are the states that were stable in r²SCAN or might become so, and the hybrid hasn't tested any other charge. The valence-band top is the perfect cell's highest level, moved by r²SCAN's step from its k-point to the true top, and the gap of 3.6 eV is HSE06's by our DFT code. These values leave out spin–orbit coupling, which hardly changes the ground state's gap.", "Only the nearest neighbours are listed, so longer bonds may be left out.", "In such a compound of Ir, HSE06's gap may be too wide as well as too narrow, and the levels' depths err with it.", "The remaining notes are on the crystal's structure and ground state.", "r²SCAN puts Cu's and Ag's filled d levels too high, so such a compound's gap is typically 0.8 to 1.5 eV too narrow, and can close."], "caution": "Some of these results are doubtful; see the notes after them.", "structure": {"cell": {"a": 7.971, "b": 5.164, "c": 7.334, "beta": 93.21}, "sites": [["Ag", "2a", 0, 0, 0], ["Ir", "2c", 0, 0, 0.5], ["S", "4i", 0.3666, 0, 0.7143], ["O", "4i", 0.2544, 0, 0.5464], ["O", "4i", 0.2884, 0, 0.8865], ["O", "8j", 0.0209, 0.2643, 0.2932]], "relaxed_in": "r²SCAN", "starting_structure": "a calculated one, made by putting other elements into a structure from the Materials Project or the Crystallography Open Database and relaxing it with the learned potential PET-OMat"}, "values": {"host_band_gap_eV": 3.62, "stable_charges": [1, 0, -1], "transition_levels": [{"charges": "+1/0", "above_valence_band_eV": 0.43, "below_conduction_band_eV": 3.2}, {"charges": "0/-1", "above_valence_band_eV": 2.22, "below_conduction_band_eV": 1.41}]}, "ground_state": {"method": "r²SCAN", "program": "our DFT code", "energy_above_hull_meV_per_atom": 0, "magnetic_order": "none"}, "notes_on_the_results": {"notes": ["Charges from +2 to −2 were calculated, in a supercell of 96 atoms whose images lie 10.5 Å apart. There, at one mean-value k-point, away from Γ, VASP relaxed 16 defect structures with PBEsol, and then, with r²SCAN, the best at each charge that the defect held. A relaxation stops, often at its first step in the second functional, once it is predicted to gain under 4 meV more in the first or 8 meV in the second, and that gain is counted. One that runs out of steps may have up to 50 meV left. The size correction (after Kumagai and Oba) uses a static permittivity of 5.0 to 9.9 by axis. Of three sites it is on the one that is lowest at a charge of −2, by 0.83 and 1.61 eV in PBEsol. Its other charges were started only there, and on another site its levels may differ.", "As the Fermi level rises through the gap, the defect's charge goes from +1 to 0, then −1. (+1/0) lies 0.43 eV above the valence-band top and 3.20 eV below the conduction-band bottom. (0/−1) lies 2.22 eV above the valence-band top and 1.41 eV below the conduction-band bottom.", "Counting from the valence-band top, the study from r²SCAN's energies, in the same gap, has (+1/0) at 0.77 eV; (0/−1) at 2.26 eV.", "At a charge of −1, with one unpaired electron and 57% of the atoms' spin on one C, it has 1 S at 1.68 Å, 1 Ir at 1.97 Å and 1 Ag at 2.11 Å, where O had 1 S at 1.51 Å and 1 Ir at 2.05 Å, and lies 0.4 Å off the site. At a charge of 0, it has 1 S at 1.79 Å, 1 Ir at 1.86 Å and 1 Ag at 2.08 Å, where O had 1 S at 1.51 Å and 1 Ir at 2.05 Å, and lies 0.4 Å off the site. At a charge of +1, with one unpaired electron and 76% of the atoms' spin on one Ag, one C and one Ir, it has 1 S at 1.78 Å, 1 Ir at 1.84 Å and 1 Ag at 2.14 Å, where O had 1 S at 1.51 Å and 1 Ir at 2.05 Å, and lies 0.3 Å off the site.", "At a charge of +1, HSE06 leaves a force of 1.0 eV/Å, net of any in the perfect cell, on an atom, so that state might gain up to some tenths of an eV by relaxing.", "Not every starting structure settled in the search for a distortion that traps a hole at a charge of −2, so a lower state at a charge of −1 may have been missed."], "on_the_method": {"known_error": "Only two deep acceptors' levels were checked, which were 0.06 and 0.13 eV deeper than measured."}}, "run_times": {"this_property": ["Our DFT code, r²SCAN single point (12 atoms, 64 k-points): 7 s on 4 vCPUs (Intel Xeon 6975P-C).", "Our DFT code, HSE06 single point with band energies (12 atoms, 64 k-points, bands at 3 k-points): 55 s on 16 vCPUs (Intel Xeon).", "Our DFT code, r²SCAN single point with band energies (12 atoms, 147 k-points, bands at 4 k-points): 7 s on 4 vCPUs (AMD EPYC 9R45).", "Our DFT code, r²SCAN DFPT Γ-point phonons, permittivity and Born charges with their ground state (12 atoms, 96 k-points, further k-points of its own for the field's response): 40 s on 16 vCPUs (AMD EPYC).", "pydefect, finite-size charge corrections, 27 runs: 2 to 4 s each on 4 vCPUs, summing to 65 s.", "Its runs, timed or not, include those on the perfect crystal, and the semilocal search for the defect's structures."]}}